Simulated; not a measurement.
{"material": "amorphous Fe₅₉B₃₂Cr₉", "nominal_atomic_percent": {"B": 32.0, "Cr": 9.0, "Fe": 59.0}, "how_its_cells_were_made": "The learned potential PET-OMat-S 1.0 cooled 4 melts of about 100 atoms (starting temperature 2400 to 2700 K) at 67 to 73 K/ps, with its pressure corrected to DFT's, to 45% of their starting temperature, and then to 300 K in a few ps. VASP, in r²SCAN at one k-point, with collinear spin from a ferromagnetic start, then relaxed each glass's atoms and volume at 0 K. So fast a quench leaves more disorder than a real glass has, and the composition may really crystallise or unmix.", "cell": "Number 3 of 4. One cell's values scatter about the glass's.", "atoms_in_the_cell": {"B": 32, "Cr": 9, "Fe": 59}, "structure": {"method": "A learned potential's quench, relaxed in r²SCAN by VASP.", "cubic_cell_side_angstrom": 9.919, "positions_angstrom": {"B": [[2.27, 9.04, 7.47], [5.45, 5.92, 9.42], [0.38, 4.44, 2.21], [1.36, 0.12, 2.32], [8.35, 0.64, 2.64], [3.92, 2.06, 9.59], [9.71, 1.78, 9.23], [9.9, 4.46, 6.11], [5.25, 7.77, 9.16], [5.65, 2.49, 0.27], [3.09, 1.65, 5.54], [8.01, 1.36, 4.22], [6.89, 4.95, 3.29], [8.8, 0.29, 5.58], [8.26, 7.49, 8.21], [6.87, 0.81, 7.99], [7.6, 7.17, 5.19], [5.59, 9.66, 5.43], [5.2, 3.27, 3.58], [4.7, 5.93, 6.1], [1.5, 2.13, 4.69], [4.46, 4.21, 2.31], [2.39, 5.47, 4.08], [4.71, 1.14, 6.3], [1.41, 3.99, 0.83], [5.1, 7.13, 3.22], [8.83, 7.15, 1.5], [8.94, 0.18, 9.38], [1.73, 8.2, 6.06], [0.63, 5.29, 7.46], [4.49, 0.35, 2.16], [3.4, 3.23, 8.22]], "Cr": [[3.38, 8.81, 9.27], [7.42, 8.83, 6.54], [6.59, 5.27, 5.5], [8.33, 5.2, 1.73], [2.73, 4.88, 6.33], [8.78, 2.88, 2.83], [3.44, 6.58, 0.03], [5.24, 9.38, 7.53], [0.09, 0.78, 3.85]], "Fe": [[7.33, 3.65, 7.04], [9.42, 8.19, 4.91], [9.45, 3.45, 0.49], [5.31, 0.41, 0.0], [3.73, 7.32, 7.34], [9.49, 3.49, 8.01], [0.89, 6.04, 0.78], [4.6, 5.33, 4.04], [6.46, 1.29, 2.24], [7.25, 7.07, 3.08], [3.16, 3.33, 4.06], [9.81, 8.73, 7.32], [8.73, 6.25, 6.69], [7.62, 9.15, 1.32], [7.58, 1.79, 9.73], [2.59, 4.82, 2.15], [6.91, 4.28, 9.47], [5.28, 8.34, 1.41], [6.84, 1.32, 5.99], [2.8, 0.58, 0.94], [4.51, 8.97, 3.65], [5.58, 7.61, 5.29], [9.05, 5.72, 9.07], [1.43, 2.45, 2.33], [1.18, 0.45, 6.02], [0.96, 6.39, 5.56], [9.8, 0.89, 1.18], [8.85, 1.11, 7.49], [9.5, 8.16, 9.75], [4.83, 4.8, 7.81], [3.24, 7.09, 4.96], [0.87, 4.09, 4.25], [1.62, 2.79, 6.79], [7.34, 9.31, 4.06], [1.44, 7.11, 8.25], [8.71, 5.3, 4.38], [3.13, 7.08, 2.47], [1.83, 2.43, 9.57], [1.12, 0.16, 8.89], [1.61, 8.36, 1.04], [7.15, 6.92, 0.2], [9.59, 8.72, 2.52], [2.0, 4.74, 8.9], [5.44, 2.27, 8.09], [5.51, 5.82, 1.64], [7.21, 9.0, 8.98], [5.0, 1.36, 4.21], [7.0, 3.18, 4.48], [4.17, 2.31, 1.81], [2.78, 0.85, 3.55], [1.76, 8.62, 3.88], [3.18, 1.11, 7.77], [9.29, 2.54, 5.5], [6.4, 3.58, 1.83], [4.84, 3.28, 5.88], [0.59, 6.45, 3.09], [4.29, 4.12, 0.13], [6.37, 6.72, 7.59], [3.47, 9.42, 5.74]]}}, "density": {"method": "The volume that VASP's r²SCAN gave after the learned potential's quench.", "known_error": "Against 31 measured amorphous metals it was 3% high on average, and its root-mean-square error in a change was 9%.", "g_per_cm3": 6.99}}